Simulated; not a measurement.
{"formula": "LiTiF5", "space_group": "C2/c", "property": "point defect", "of": {"defect": "Nb on Ti's site"}, "method": {"name": "HSE06 supercell at one k-point, with the atoms held where r²SCAN left them after a search in PBEsol, and corrected for its size", "program": "VASP 6.6.1, with our DFT code for the band gap and the permittivities, and pydefect 0.10.1 for the correction"}, "notes": ["Charges from +1 to −1 were calculated, in a supercell of 70 atoms whose images lie 10.1 Å apart. There, at one mean-value k-point, away from Γ, VASP relaxed eleven defect structures with PBEsol, and then, with r²SCAN, the best at each charge that the defect held. A relaxation stops, often at its first step in the second functional, once it is predicted to gain under 4 meV more in the first or 8 meV in the second, and that gain is counted. One that runs out of steps may have up to 50 meV left. The size correction (after Kumagai and Oba) uses a static permittivity of 5 to 26 by axis.", "VASP then ran HSE06 on four of the defect's structures and on the perfect cell, with the atoms held. Those are the states that were stable in r²SCAN or might become so, with any other spin that lay lowest in PBEsol but that neither of the two could hold, and the hybrid hasn't tested any other charge. The valence-band top is the perfect cell's highest level, moved by r²SCAN's step from its k-point to the true top, and the gap of 6.4 eV is HSE06's by our DFT code.", "The remaining notes are on the crystal's structure and ground state.", "The gap of a halide in r²SCAN is typically 25 to 35% too narrow, by our tests."], "caution": "Some of these results are doubtful; see the notes after them.", "structure": {"cell": {"a": 8.129, "b": 6.733, "c": 7.559, "beta": 118.66}, "sites": [["Li", "4e", 0, 0.4414, 0.25], ["Ti", "4a", 0, 0, 0], ["F", "4e", 0, 0.9296, 0.25], ["F", "8f", 0.0299, 0.2632, 0.4564], ["F", "8f", 0.2445, 0.4653, 0.861]], "relaxed_in": "r²SCAN", "starting_structure": "a calculated one from the Alexandria database"}, "values": {"stable_charges": null, "transition_levels": null}, "ground_state": {"method": "r²SCAN", "program": "our DFT code", "energy_above_hull_meV_per_atom": 12, "magnetic_order": "none"}, "notes_on_the_results": {"notes": ["Its levels in HSE06 aren't settled, since not every run finished soundly.", "Counting from the valence-band top, the study from r²SCAN's energies, in the same gap, has (+1/0) at 5.12 eV; (0/−1) at 6.16 eV. Not all of that study's levels are settled.", "These further numbers aren't settled. By HSE06's own states, at +1 and 0, (+1/0) lies 1.33 eV below the conduction-band bottom."], "on_the_method": {"known_error": "Twenty donors' levels were 0.13 eV from measured ones on average, but the eight deeper than 0.1 eV were 0.3 off and the worst 1.2."}}, "run_times": {"this_property": ["Our DFT code, r²SCAN single point (14 atoms, 63 k-points): 12 s on 4 vCPUs (Intel Xeon).", "Our DFT code, HSE06 single point with band energies (14 atoms, 32 k-points, bands at 1 k-point): 27 s on 16 vCPUs (Intel Xeon).", "Our DFT code, r²SCAN single point with band energies (14 atoms, 128 k-points, bands at 4 k-points): 10 s on 4 vCPUs (Intel Xeon).", "Our DFT code, r²SCAN DFPT Γ-point phonons, permittivity and Born charges with their ground state (14 atoms, 63 k-points, further k-points of its own for the field's response): 40 s on 16 vCPUs (Intel Xeon).", "pydefect, finite-size charge corrections, 13 runs: 1 to 2 s each on 4 vCPUs, summing to 24 s.", "Its runs, timed or not, include those on the perfect crystal, and the semilocal search for the defect's structures."]}}